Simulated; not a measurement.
{"formula": "PbB4O7", "space_group": "Pmn2_1", "property": "relaxed structure and ground state", "method": {"name": "PBEsol", "program": "VASP 6.6.1", "in_general": "The crystal is relaxed with density functional theory in VASP, a plane-wave PAW code, using PBEsol, a GGA functional, with spin. DFT starts from a learned potential's guess (PET-MAD or PET-OMat) where that lies near the starting structure, and from the starting structure too where the guess goes far. A few collinear magnetic orders are tried wherever a moment survives, and the relaxation keeps the starting symmetry unless such an order lowers it. All this is at 0 K, for perfectly ordered crystals, without zero-point energy, spin–orbit coupling, a Hubbard U or long-range dispersion forces. VASP gives the energies, forces and stresses, and our own optimiser moves the atoms and the cell, with the stress corrected for the finite cutoff.", "caveats": ["Spin–orbit coupling, which is left out, may narrow this gap. In our tests on 186 insulators with lead, pooled over methods from PBE and r²SCAN to hybrids and G₀W₀, it took 0.3 eV off the gap in the median, and up to 1.4."]}, "structure": {"cell": {"a": 10.851, "b": 4.455, "c": 4.245}, "sites": [["Pb", "2a", 0, 0.1968, 0], ["B", "4b", 0.122, 0.6745, 0.4958], ["B", "4b", 0.2486, 0.8238, 0.9699], ["O", "2a", 0, 0.7657, 0.3874], ["O", "4b", 0.1361, 0.7305, 0.8295], ["O", "4b", 0.1439, 0.3598, 0.4227], ["O", "4b", 0.2199, 0.8709, 0.3248]], "relaxed_in": "PBEsol", "starting_structure": "a measured one from the Crystallography Open Database", "before_relaxation": {"space_group": "Pmn2_1", "cell": {"a": 10.86, "b": 4.463, "c": 4.251}, "sites": [["Pb", "2a", 0, 0.1984, 0], ["B", "4b", 0.1224, 0.675, 0.4932], ["B", "4b", 0.2479, 0.82, 0.9652], ["O", "2a", 0, 0.765, 0.3842], ["O", "4b", 0.1361, 0.73, 0.8252], ["O", "4b", 0.1448, 0.362, 0.4182], ["O", "4b", 0.2195, 0.872, 0.3182]]}}, "values": {"volume_Å3_per_atom": 8.55, "density_g_per_cm3": 5.87, "formation_energy_eV_per_atom": -2.334, "band_gap_eV": 4.16, "least_direct_gap_eV": 4.83, "magnetic_order": "none"}, "measured": ["Measured at 293 K: a = 10.860 Å, b = 4.463 Å and c = 4.251 Å (Corker and Glazer, Acta Crystallographica B, 1996; COD 2101476). The relaxed volume is 0.4% smaller. In the measured cell, the relaxed fractional coordinates put every atom within 0.02 Å of its measured place."], "notes_on_the_results": {"notes": ["Relaxed PbB₄O₇: space group Pmn2_1, 24 atoms in the primitive cell, 8.55 Å³ per atom, 5.87 g/cm³", "Neighbours: Pb has 10 O at 2.49 to 3.02 Å [4 more O at 3.11 to 3.14 Å]. B1 and B2 have 4 O at 1.42 to 1.56 Å. O1 has 2 B at 1.46 Å (130° apart) and 1 Pb at 2.53 Å. O2 has 2 B at 1.42 and 1.45 Å (124° apart) and 2 Pb at 2.65 and 2.89 Å. O3 has 2 B at 1.44 and 1.46 Å (131° apart) and 2 Pb at 2.49 and 3.00 Å. O4 has 3 B (1 at 1.53, 1 at 1.55 and 1 at 1.56 Å). The shortest Pb–B distance is 3.17 Å.", "Formation energy: −2.334 eV per atom, from fcc Pb (space group Fm-3m), α-rhombohedral B (space group R-3m) and O₂ molecules.", "Magnetism: no moments survive from a start with parallel spins.", "Band gap (PBEsol): 4.16 eV, indirect, from the zone-boundary point k = (0, 0.5, 0) to Γ. The least direct gap is 4.83 eV, at Γ. Spin–orbit coupling, which is left out, may narrow this gap. In our tests on 186 insulators with lead, pooled over methods from PBE and r²SCAN to hybrids and G₀W₀, it took 0.3 eV off the gap in the median, and up to 1.4. Here k is in the reciprocal axes of the conventional cell."]}, "run_times": {"this_calculation": ["VASP, PBEsol single point, 2 runs (24 atoms): 56 s (100 k-points) and 83 s (24 k-points, spin-polarised, light settings) on 32 vCPUs.", "The learned potential PET-OMat, finite-difference Hessian to precondition DFT's relaxation (24 atoms): 12 s on 4 vCPUs (AMD EPYC).", "VASP, PBEsol relaxation (24 atoms, 24 k-points, 3 steps): 98 s on 32 vCPUs (AMD EPYC).", "VASP, PBEsol single point with band energies (24 atoms, 60 k-points, bands at 112 k-points): 3.0 min on 32 vCPUs (AMD EPYC).", "Together these used 3.7 vCPU-hours."]}}